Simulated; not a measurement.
{"formula": "SbO(PO4)", "space_group": "Fddd", "property": "orbital make-up of the electronic states", "method": {"name": "r²SCAN, with Löwdin's projections of the states", "program": "our DFT code", "known_error": "In our tests on 61 crystals, our DFT code and VASP agreed within 0.05 eV on a centre and 1 point on a share nine times in ten, but another choice of orbitals often changes a share by 10 to 60% of itself, and typically moves a centre by 0.1 eV, or by 0.3 for an early metal's d and 0.7 for a metal's p."}, "notes": ["Our DFT code projects the states on free atoms' orbitals, made orthogonal by Löwdin's method, and our own script averages over energy, so counts and shares are approximate.", "A shell's centre is the mean energy of the middle 80% of its filled states, over all its element's atoms, and its marks are the means around their 10% and 90% points. Its count includes its share of the bonds, so a formally empty shell has one too.", "What a shell has below the lowest energy that is counted, as in the 2s bands of N, O and F, is left out, so its count can be short.", "Energies are from the valence-band top, and states are counted down to −12 eV, or −17 for Sb 5s. A shell may have gaps between its marks, so its centre is a mean and needn't be a level. Weight in a distant band can pull a mark far out, and the centre too.", "The shares of the highest filled and the lowest empty state are means over any states that are degenerate with them. Those within 0.3 eV can differ, since a flatter band nearby can outweigh that state.", "The rest of the states lies in shells that aren't named, such as most elements' outer s, or in no orbital, as between the atoms.", "These states are calculated without spin–orbit coupling, which would split Sb 5p.", "The remaining notes are on the crystal's structure and ground state.", "The gap in r²SCAN is typically 20 to 30% too narrow, by our tests."], "caution": "The crystal's structure or ground state is in some doubt; see the notes after the results.", "structure": {"origin_choice": 2, "cell": {"a": 7.109, "b": 11.752, "c": 16.496}, "sites": [["Sb", "16c", 0, 0, 0], ["P", "16g", 0.125, 0.125, 0.4109], ["O", "16g", 0.125, 0.125, 0.0479], ["O", "32h", 0.0493, 0.3635, 0.0349], ["O", "32h", 0.1111, 0.0188, 0.3556]], "relaxed_in": "r²SCAN", "starting_structure": "a calculated one from the Materials Project"}, "values": {"filled_shells": {"Sb 5s": {"electrons_per_atom": 0.7, "centre_eV": -8.91, "lower_mark_eV": -10.3, "upper_mark_eV": -4.6}, "Sb 5p": {"electrons_per_atom": 1.1, "centre_eV": -5.64, "lower_mark_eV": -8.3, "upper_mark_eV": -2.4}, "P 3p": {"electrons_per_atom": 1.1, "centre_eV": -5.1, "lower_mark_eV": -7.4, "upper_mark_eV": -2.5}, "O 2p": {"electrons_per_atom": 5.0, "centre_eV": -2.52, "lower_mark_eV": -6.9, "upper_mark_eV": -0.4}}, "shares_within_0.3_eV_of_the_valence_band_top_percent": {"O 2p": 98, "the rest": 2}, "shares_within_0.3_eV_of_the_conduction_band_bottom_percent": {"Sb 5s": 46, "O 2p": 27, "P 3p": 1, "Sb 5p": 1, "the rest": 26}, "shares_of_the_highest_filled_state_percent": {"O 2p": 99, "the rest": 1}, "shares_of_the_lowest_empty_state_percent": {"Sb 5s": 47, "O 2p": 25, "P 3p": 1, "the rest": 27}}, "ground_state": {"method": "r²SCAN", "program": "our DFT code", "energy_above_hull_meV_per_atom": 45, "magnetic_order": "none"}, "notes_on_the_results": {"notes": ["The remaining notes are on the crystal's structure and ground state.", "The crystal's relaxation began in space group Fdd2 with 28 atoms in the primitive cell, and ended within 0.03 Å of the higher symmetry of space group Fddd.", "The crystal lies 45 meV per atom above another structure of this formula, a measured one (COD 1530584) in space group C2/c."]}, "run_times": {"this_property": ["Our DFT code, r²SCAN single point with density of states (28 atoms, 5×5×5 k-mesh, 10×10×10 k-mesh for the density of states): 1.9 min on 16 vCPUs (Intel Xeon)."]}}